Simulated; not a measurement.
{"series": "Ions by the loss of OtBu from Ga(OtBu)X, in the gas", "what_changes": "the ligand X", "about": "These values are gathered from the members' own records, and the series may have further members that aren't given here. A pair of members is compared in the methods that have both. The methods disagree on it if two put it in opposite orders, each by more than any stated margin, and it's otherwise too close to tell if one is within that margin. Signs are counted likewise. A percentage is null where the mean size is within the margin. Agreement between methods doesn't show that they're right.", "quantities": [{"quantity": "the threshold at 0 K of dissociative attachment, with the electron on what is lost, in eV", "methods_and_checks": ["A threshold is the least energy that an electron has to bring for the parts at rest, with no barrier or resonance calculated, and a negative one means that the step gives out energy. Single points in PySCF, in a triple-zeta basis with diffuse functions (quadruple zeta for CCSD(T)), on ωB97X-D3(BJ) structures, with a shared spin–orbit shift and, unless the value is vertical, zero-point energy. A member may never have been made. Each ion has the lowest form that any start reached. Other isomers weren't searched for, and may lie lower. Thresholds of attachment aren't checked against measurements."], "members": [{"member": "e⁻ + GaH(OtBu) → GaH + OtBu⁻ (X = H)", "ωB97M-V": 0.55, "PBE0-D3(BJ)": 0.72, "r²SCAN-D4": 0.81, "B2GP-PLYP-D3(BJ)": 0.73, "CCSD(T)": 0.59}, {"member": "e⁻ + GaMe(OtBu) → GaMe + OtBu⁻ (X = Me)", "ωB97M-V": 0.53, "PBE0-D3(BJ)": 0.68, "r²SCAN-D4": 0.76, "B2GP-PLYP-D3(BJ)": 0.69, "CCSD(T)": 0.58}], "agreement": {"margin": 0.05, "all methods": {"on_each_member's_sign": {"agree": 2, "disagree": 0}, "on_each_pair's_order": {"agree": 0, "disagree": 0, "too_close_to_tell": 1}}, "PBE0-D3(BJ) against ωB97M-V": {"on_each_member's_sign": {"agree": 2, "disagree": 0}, "on_each_pair's_order": {"agree": 0, "disagree": 0, "too_close_to_tell": 1}, "mean_difference": 0.16, "mean_absolute_difference_as_percent_of_the_mean_size": 29.6, "mean_absolute_difference_in_changes_between_members_as_percent_of_their_mean_size": null}, "r²SCAN-D4 against ωB97M-V": {"on_each_member's_sign": {"agree": 2, "disagree": 0}, "on_each_pair's_order": {"agree": 0, "disagree": 0, "too_close_to_tell": 1}, "mean_difference": 0.245, "mean_absolute_difference_as_percent_of_the_mean_size": 45.4, "mean_absolute_difference_in_changes_between_members_as_percent_of_their_mean_size": null}, "B2GP-PLYP-D3(BJ) against ωB97M-V": {"on_each_member's_sign": {"agree": 2, "disagree": 0}, "on_each_pair's_order": {"agree": 0, "disagree": 0, "too_close_to_tell": 1}, "mean_difference": 0.17, "mean_absolute_difference_as_percent_of_the_mean_size": 31.5, "mean_absolute_difference_in_changes_between_members_as_percent_of_their_mean_size": null}, "CCSD(T) against ωB97M-V": {"on_each_member's_sign": {"agree": 2, "disagree": 0}, "on_each_pair's_order": {"agree": 0, "disagree": 0, "too_close_to_tell": 1}, "mean_difference": 0.045, "mean_absolute_difference_as_percent_of_the_mean_size": 8.3, "mean_absolute_difference_in_changes_between_members_as_percent_of_their_mean_size": null}}}, {"quantity": "the threshold at 0 K of dissociative ionisation, in eV", "methods_and_checks": ["A threshold is the least energy that an electron has to bring for the parts at rest, with no barrier or resonance calculated, and a negative one means that the step gives out energy. Single points in PySCF, in a triple-zeta basis with diffuse functions (quadruple zeta for CCSD(T)), on ωB97X-D3(BJ) structures, with a shared spin–orbit shift and, unless the value is vertical, zero-point energy. A member may never have been made. Each ion has the lowest form that any start reached. Other isomers weren't searched for, and may lie lower. The check that follows covers only the members that are marked as within it. On 16 measured thresholds of dissociative ionisation (of halomethanes, three hydrides and three carbonyls), ωB97M-V is off by a mean of 0.25 eV (2.1%), which passes the limit of 3% that was set beforehand, as do its trends."], "members": [{"member": "e⁻ + GaH(OtBu) → GaH⁺ + OtBu + 2 e⁻ (X = H)", "ωB97M-V": 10.78, "PBE0-D3(BJ)": 10.73, "r²SCAN-D4": 10.86, "B2GP-PLYP-D3(BJ)": 10.91, "CCSD(T)": 10.97}, {"member": "e⁻ + GaMe(OtBu) → GaMe⁺ + OtBu + 2 e⁻ (X = Me)", "ωB97M-V": 10.13, "PBE0-D3(BJ)": 10.06, "r²SCAN-D4": 10.19, "B2GP-PLYP-D3(BJ)": 10.28, "CCSD(T)": 10.35}], "agreement": {"margin": 0.05, "all methods": {"on_each_member's_sign": {"agree": 2, "disagree": 0}, "on_each_pair's_order": {"agree": 1, "disagree": 0}}, "PBE0-D3(BJ) against ωB97M-V": {"on_each_member's_sign": {"agree": 2, "disagree": 0}, "on_each_pair's_order": {"agree": 1, "disagree": 0}, "mean_difference": -0.06, "mean_absolute_difference_as_percent_of_the_mean_size": 0.6, "mean_absolute_difference_in_changes_between_members_as_percent_of_their_mean_size": 3.1}, "r²SCAN-D4 against ωB97M-V": {"on_each_member's_sign": {"agree": 2, "disagree": 0}, "on_each_pair's_order": {"agree": 1, "disagree": 0}, "mean_difference": 0.07, "mean_absolute_difference_as_percent_of_the_mean_size": 0.7, "mean_absolute_difference_in_changes_between_members_as_percent_of_their_mean_size": 3.1}, "B2GP-PLYP-D3(BJ) against ωB97M-V": {"on_each_member's_sign": {"agree": 2, "disagree": 0}, "on_each_pair's_order": {"agree": 1, "disagree": 0}, "mean_difference": 0.14, "mean_absolute_difference_as_percent_of_the_mean_size": 1.3, "mean_absolute_difference_in_changes_between_members_as_percent_of_their_mean_size": 3.1}, "CCSD(T) against ωB97M-V": {"on_each_member's_sign": {"agree": 2, "disagree": 0}, "on_each_pair's_order": {"agree": 1, "disagree": 0}, "mean_difference": 0.205, "mean_absolute_difference_as_percent_of_the_mean_size": 2.0, "mean_absolute_difference_in_changes_between_members_as_percent_of_their_mean_size": 4.6}}}]}